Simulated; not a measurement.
{"formula": "Zr5CuAl2", "space_group": "Pbam", "property": "electric field gradients and quadrupole couplings", "method": {"name": "r²SCAN", "program": "dft", "known_error": "In our tests on 74 crystals, 83 quadrupole couplings of various elements lay typically 10% from the measured ones, and within 25% four times in five, though small ones can be far off."}, "notes": ["The gradients are for atoms at rest. Vzz is the tensor's principal value of largest size. A coupling is the size of eQVzz/h, for the isotope's tabulated quadrupole moment Q (Stone, IAEA, INDC(NDS)-0833, 2021). A site's number counts its element's sites in the structure's order."], "caution": "Some of these results are doubtful; see the notes after them.", "values": {"sites": {"Zr1": {"Vzz_1e21_V_per_m2": -4.42, "asymmetry": 0.78, "isotope": "91Zr", "quadrupole_coupling_size_MHz": 18.8, "highest_NQR_line_MHz": 5.16}, "Zr2": {"Vzz_1e21_V_per_m2": 4.78, "asymmetry": 0.49, "isotope": "91Zr", "quadrupole_coupling_size_MHz": 20.3, "highest_NQR_line_MHz": 5.85}, "Zr3": {"Vzz_1e21_V_per_m2": -3.62, "asymmetry": 0.71, "isotope": "91Zr", "quadrupole_coupling_size_MHz": 15.4, "highest_NQR_line_MHz": 4.28}, "Cu": {"Vzz_1e21_V_per_m2": 2.24, "asymmetry": 0.19, "Vzz_axis": "at 27° to its shortest bond (to Zr)", "isotope": "63Cu", "quadrupole_coupling_size_MHz": 11.9, "highest_NQR_line_MHz": 5.99}, "Al": {"Vzz_1e21_V_per_m2": 1.04, "asymmetry": 0.02, "isotope": "27Al", "quadrupole_coupling_size_MHz": 3.69, "highest_NQR_line_MHz": 1.11}}}, "structure": {"cell": {"a": 5.906, "b": 11.73, "c": 4.59}, "sites": [["Zr", "2a", 0, 0, 0], ["Zr", "4g", 0.0972, 0.2687, 0], ["Zr", "4h", 0.1782, 0.6136, 0.5], ["Cu", "2c", 0, 0.5, 0], ["Al", "4h", 0.165, 0.8647, 0.5]], "relaxed_in": "r²SCAN", "starting_structure": "a calculated one from the Alexandria database"}, "ground_state": {"method": "r²SCAN", "program": "dft", "energy_above_hull_meV_per_atom": 83, "magnetic_order": "none"}, "notes_on_the_results": {"notes": ["By Löwdin's projections, Cu's d orbitals hold 9.68 electrons, and dxy + dx²−y² − (dxz + dyz)/2 − dz² is +0.01, with z along the axis of Vzz. These counts move charge from anions to cations, so they compare only between sites with like neighbours, and to about 0.03 electron. A positive imbalance makes Vzz more positive, but uneven p orbitals, which aren't counted, often outweigh it.", "At Zr1, Zr2, Zr3 and Al, a coarser mesh of k-points may change the gradient by up to a quarter, or by 0.04 × 10²¹ V/m² where it is small."]}, "run_times": {"this_property": ["r²SCAN single point with electric field gradients, 2 runs (16 atoms): 14 s (288 k-points) and 19 s (576 k-points) on 16 vCPUs (AMD EPYC).", "r²SCAN single point (16 atoms, 288 k-points): 19 s on 16 vCPUs (AMD EPYC).", "Together these used 14 vCPU-minutes."]}}